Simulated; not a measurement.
{"formula": "YBi3Cr4O12", "space_group": "Pm", "property": "a calculation that gave no result", "of": {"calculation": "magnetocrystalline anisotropy", "settings": {"functional": "r2SCAN", "self-consistent": false}}, "method": {"name": "magnetocrystalline anisotropy, for the crystal as relaxed in r²SCAN+U (U = 1 eV on Cr)", "program": "dft"}, "notes": ["The remaining notes are on the crystal's structure and ground state.", "In our tests on oxides, the gap in r²SCAN with a U missed measured ones by 0.5 eV on average, and was about as often too wide as too narrow.", "With spin–orbit coupling a gap in r²SCAN+U is usually too narrow, so it needn't be nearer the real one than the gap without.", "r²SCAN+U can choose the wrong magnetic order, or give one to a crystal that really has none."], "structure": {"cell": {"a": 5.367, "b": 7.697, "c": 5.566, "beta": 90.03}, "sites": [["Y", "1a", -0.0003, 0, 0.0013], ["Bi", "1a", 0.4752, 0, 0.5101], ["Bi", "1b", 0.4964, 0.5, 0.6098], ["Bi", "1b", 0.9783, 0.5, 0.1077], ["Cr", "2c", 0.4846, 0.2467, 0.063], ["Cr", "2c", 0.9847, 0.2476, 0.5616], ["O", "1a", 0.5868, 0, 0.0862], ["O", "1a", 0.8948, 0, 0.5967], ["O", "1b", 0.076, 0.5, 0.538], ["O", "1b", 0.3952, 0.5, 0.0406], ["O", "2c", 0.1788, 0.1987, 0.2603], ["O", "2c", 0.2771, 0.1983, 0.7732], ["O", "2c", 0.6796, 0.292, 0.3636], ["O", "2c", 0.7885, 0.2893, 0.8621]], "relaxed_in": "r²SCAN+U (U = 1 eV on Cr)", "starting_structure": "a guess, made by putting other elements into another crystal's structure, and relaxing or resizing it with learned potentials"}, "ground_state": {"method": "r²SCAN+U", "program": "dft", "energy_above_hull_meV_per_atom": 19, "magnetic_order": "antiferromagnetic"}, "notes_on_the_results": {"notes": ["The anisotropy is not settled, since the spins' response to spin–orbit coupling comes out unstable. An unstable response may be the method's fault, or the calculated collinear order may be no minimum."]}, "run_times": {"this_calculation": ["r²SCAN single point with force-theorem magnetic anisotropy, stopped by an error, 3 runs (20 atoms, 45 k-points, spin-polarised): 67 to 97 s each on 16 vCPUs, summing to 3.9 min."]}}